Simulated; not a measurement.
{"formula": "Bi2Se3", "space_group": "Pnma", "property": "refractive index and optical absorption", "method": {"name": "r²SCAN+rVV10 by independent particles, moved to HSE06's gap, without excitons, local fields, phonons or spin–orbit coupling", "program": "dft", "known_error": "In our tests on 54 crystals with direct gaps over 1.2 eV, it missed the refractive index measured below the gap by 3% on average, while Abbe numbers were about a quarter too high, and absorption near the edge was often only half the measured."}, "notes": ["Local fields would lower the index and the absorption most for light polarised perpendicular to its layers. In our tests on four layered semiconductors, that index less the one within the layers was 0.2 to 0.6 too high, so a large birefringence may be half the real one, and a small one many times too small or of the wrong sign. If p, d or f levels of Bi form a band edge, spin–orbit coupling mixes them, which can brighten a weak or forbidden transition, though not one that parity forbids, and can shrink the spread between polarisations.", "The onsets share the error of HSE06's gap. In our tests on 56 compounds of Tl, Pb or Bi, HSE06 without spin–orbit coupling missed the measured gap by 0.5 eV on average, and was usually too wide.", "Coordinates of k are in the reciprocal axes of the conventional cell.", "The remaining notes are on the crystal's structure and ground state.", "A real form can lie above another if it is made at high pressure or temperature. DFT can also misrank two forms, as r²SCAN puts rutile above anatase, and hcp Co above bcc.", "Without spin–orbit coupling, the gap in r²SCAN+rVV10 of a compound of Pb, Bi or Po can be far wider than the real one, as it is in PbTe and Bi₂Te₃.", "With spin–orbit coupling a gap in r²SCAN+rVV10 is usually too narrow, so it needn't be nearer the real one than the gap without."], "caution": "Some of these results are doubtful; see the notes after them.", "structure": {"cell": {"a": 11.963, "b": 4.121, "c": 11.541}, "sites": [["Bi", "4c", 0.0147, 0.25, 0.171], ["Bi", "4c", 0.3449, 0.25, 0.9614], ["Se", "4c", 0.0534, 0.25, 0.633], ["Se", "4c", 0.2161, 0.25, 0.3027], ["Se", "4c", 0.3745, 0.25, 0.5531]], "relaxed_in": "r²SCAN+rVV10", "starting_structure": "a measured one from the Crystallography Open Database"}, "values": {"refractive_index_at_long_wavelengths": 3.88, "electronic_permittivity": 15.1, "refractive_index_at_589_nm": 5.2, "refractive_index_at_589_nm_by_polarisation": {"along a": 4.67, "along b": 5.73, "along c": 5.21}, "birefringence_at_long_wavelengths": 0.466, "birefringence_at_589_nm": 1.065, "abbe_number": null, "onset_of_direct_absorption_at_1_per_μm_eV": 1.63, "onset_above_band_gap_eV": 0.1, "onset_of_direct_absorption_at_10_per_μm_eV": 1.94, "direct_absorption_at_589_nm_per_μm": 23, "efficiency_of_an_ideal_solar_cell_0.5_μm_thick_by_direct_absorption_percent": 28.2}, "measured": ["Measured on Bi2Se3 (R-3m): electronic permittivity 25.6 (in the basal plane, infrared reflectivity).", "Measured on Bi2Se3 (phase not stated): electronic permittivity 29 (in the basal plane, 15 K, infrared reflectance)."], "ground_state": {"method": "r²SCAN+rVV10", "program": "dft", "energy_above_hull_meV_per_atom": 11, "magnetic_order": "none"}, "notes_on_the_results": {"notes": ["Every transition is moved up by 0.26 eV, which makes the least direct gap 1.53 eV, as in HSE06. That is also its band gap.", "The transition across r²SCAN+rVV10's least direct gap, at a point near k = (0, 0, 0.21), is weak: its Kane energy 2|p|²/m is 0.04 eV, as a mean over polarisations (0.11 along a, 0.00 along b and 0.00 along c). The first transition at that point whose mean Kane energy is 1 eV or more lies 0.15 eV higher.", "Some polarisation reaches 1 per μm at 1.61 eV, and at 1.85 eV all of them do, a spread of 0.24 eV. By axis, it is first reached at 1.68 eV along a, 1.85 eV along b and 1.61 eV along c.", "Up to 9 eV, the mean ε₂, smoothed, has a peak of 28 at 3.3 eV.", "Light of 589 nm lies above the direct gap, so the index there is the real part of a complex one, which we haven't tested and which can change fast with the wavelength. The mean index rises by 0.2099 from 656 to 486 nm, for an Abbe number of 20.0, which doesn't count, since the crystal absorbs at or near those wavelengths.", "Sunlight (AM1.5G) offers 28.0 mA/cm² above the band gap of 1.53 eV, of which a film 500 nm thick on a mirror, with no reflection at its front, absorbs 24.9. With only the radiative loss of a perfect absorber with that gap, a film's efficiency would be 28.2%.", "Spin–orbit coupling, which is left out, narrows the least direct gap by 0.54 eV, and may move the onsets by as much. A solar cell's efficiency could be far from this one.", "The remaining notes are on the crystal's structure and ground state.", "The crystal lies 11 meV per atom above another structure of this formula, a measured one (COD 9011965) in space group R-3m.", "The ground state's band edges weren't searched for again with spin–orbit coupling, so its gap with that may be too wide."]}, "run_times": {"this_property": ["HSE06 single point with band energies (20 atoms, 32 k-points, bands at 5 k-points): 62 s on 32 vCPUs (AMD EPYC).", "r²SCAN+rVV10 single point with independent-particle optics, 2 runs (20 atoms, 32 k-points): 57 s (1 k-point for the optics, 32 empty bands) and 22 min (101 empty bands) on 4 vCPUs (AMD EPYC).", "Together these used 2.1 vCPU-hours."]}}